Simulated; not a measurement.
{"formula": "Ba3Sn2Ge4", "space_group": "C2/m", "property": "optical response and colour of a metal", "method": {"name": "r²SCAN", "program": "dft", "known_error": "In our tests on 21 metals, its reflectance near 633 nm missed the measured one by 4 percentage points in the median, but by 19 to 28 in copper, TiN and AuAl₂, and in an earlier test by 38 in VN."}, "notes": ["The spectrum is that of independent particles, without local fields or spin–orbit coupling. The free electrons' damping isn't calculated, but taken as 0.1 eV. The transitions between bands are smeared by 0.1 eV, and their lifetimes, which would smooth peaks and dips, are left out.", "A reflectance is a flat surface's at normal incidence, and the colour is that of its mirror reflection in daylight. They and ε are means over polarisations. The film is free-standing and has that mean ε, and the sunlight is AM1.5G. The sphere is far smaller than the wavelength, and a value for a range is a mean over photon energy."], "caution": "Some of these results are doubtful; see the notes after them.", "values": {"unscreened_plasma_energy_of_free_electrons_eV": null, "polarisation_of_plasmon_and_onset": "none, as they are those of the mean ε", "lowest_plasmon_eV": null, "interband_onset_eV": null, "reflectance_percent": {"450 nm": 50, "550 nm": 47, "633 nm": 47, "650 nm": 47}, "permittivity_at_633_nm": {"ε1": 13, "ε2": 18}, "interband_ε2": {"0.5 eV": 16, "0.75 eV": 11, "1 eV": 11, "1.25 eV": 12, "1.5 eV": 16, "2 eV": 18, "3 eV": 18, "5 eV": 7.9}, "colour_CIELAB": {"L*": 74, "a*": 1, "b*": -2, "C*": 2}, "sunlight_absorbed_by_an_opaque_piece_percent": 54, "daylight_through_a_10_nm_film_percent": 23, "width_of_hyperbolic_range_eV": 0.0, "absorption_of_a_small_sphere_in_water_um2_per_um3": {"400 to 700 nm": 11, "700 to 1350 nm": 3.1}, "mean_interband_ε2_from_800_to_2500_nm": 12}, "structure": {"cell": {"a": 13.364, "b": 4.417, "c": 9.341, "beta": 88.76}, "sites": [["Ba", "2a", 0, 0, 0], ["Ba", "4i", 0.3233, 0, 0.3264], ["Sn", "4i", 0.4166, 0, 0.7427], ["Ge", "4i", 0.0867, 0, 0.4374], ["Ge", "4i", 0.2443, 0, 0.9203]], "relaxed_in": "r²SCAN", "starting_structure": "a calculated one from the Alexandria database"}, "ground_state": {"method": "r²SCAN", "program": "dft", "energy_above_hull_meV_per_atom": 28, "magnetic_order": "none"}, "notes_on_the_results": {"notes": ["In this method it is a semimetal, whose few free carriers depend on how the Fermi level is smeared. Their plasma energy comes out about 1.2 eV (1.5 along b, 1.1 at 37° from c and 0.7 at 36° from a), which is too rough to count as a value, and the plasmon gets none either.", "Up to 8 eV, the mean ε₂ of the transitions between bands has a local peak of 20 at 2.6 eV. It is already over 1 at 0.3 eV, the lowest energy that is looked at, so no onset is given.", "At 633 nm, depending on the polarisation, the reflectance runs from 44 to 48%, a contrast of 4 points.", "The absorption of a small sphere of it in water has no strong, clear peak between 0.5 and 5 eV, but rises to 69 μm² per μm³ by 5 eV. The sphere's plasmon needs ε₁ near −3.5 and a small ε₂.", "From 2.91 eV to 4.70 eV, ε₁ is negative for one polarisation and positive for another. But to count as hyperbolic it has to be larger in size than ε₂ in both, and no such range is 0.05 eV wide. Within that stretch it comes nearest at 3.78 eV, where ε is −7.3 + 16i along b and 5.1 + 11i at 35° from a.", "The remaining notes are on the crystal's structure and ground state.", "The crystal's relaxation moved far from the starting structure."]}, "run_times": {"this_property": ["r²SCAN single point with independent-particle optics (9 atoms, 240 k-points, 148 bands, k·p interpolation between the k-points): 28 s on 16 vCPUs (AMD EPYC)."]}}